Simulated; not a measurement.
{"material": "amorphous SiO₂/largely crystalline HfO₂ with an oxide layer of 75% Al and 25% V", "family": "dipole layers between amorphous silica and largely crystalline hafnia", "design": {"dopant": "V", "codopant": "Al", "share": 75}, "added_cations_1e14_per_cm2": {"Al": 5.44, "V": 1.81}, "method": "Learned potentials made this structure. NEP89 quenched the two films, and PET-MAD relaxed them, and then, with every mass set to 25 u, melted the middle of the stack at 5000 K, held it at 3200 K for 4.5 ps, cooled it to 1400 K in 9 ps and then to 100 K, and relaxed it. r²SCAN at 500 eV (PAW, Γ point, dipole correction) then relaxed it for up to 12 steps, towards 0.12 eV/Å. Atoms tagged 0 stayed where the potentials put them, and those tagged 2 moved as one body. The undoped stacks' and crystalline oxides' values were calculated beforehand in the DFT code, with the same PAW files. A threshold shift is the vacuum step of a blank, which is the same stack with a layer of HfO₂, less this stack's.", "check_against_measurements": "This method missed its check: for six elements, differences between mean shifts were 0.32 V off, where 0.25 was allowed and predicting no change gives 0.44. That supports a large change's direction, and not its size. The other quantities are unchecked. Measured with Al alone, in other stacks: +40 mV for each 10¹⁴/cm² (Suarez-Segovia et al., IEEE Electron Device Letters), and +0.12 V for 0.56 nm of its oxide (Zheng et al., IEEE Transactions on Electron Devices, 2022). No measured shift was compared for V.", "limits": "There is no silicon channel, gate metal or fixed charge, and the layer was put at the interface by hand. The potentials have no explicit long-range electrostatics. PET-MAD's energies favour large dipoles more than r²SCAN's do, so it probably exaggerates differences between layers. The slab's free faces can set its gap. The melt's height is fixed by an assumed volume for each oxide, which the added thickness mostly repeats.", "note": "This is one small glass. Its step scatters from glass to glass by 0.6 to 1.2 V, depending on the layer, so only the mean of many is a prediction. A state's shares are as the DFT code divides it among the atoms, and another division would give other shares.", "zero_of_the_shifts": "The blank only adds HfO₂ to HfO₂, which should shift nothing, yet its vacuum step lies 0.26 ± 0.05 V from that of the stack with no layer, for an unknown cause. So the zero of these shifts is unsure by about that much, and those from the blank were mostly more negative than the measured ones.", "threshold_shift_of_all_cells_V": {"mean": 0.284, "standard_error": 0.077, "cells": 127, "mean_from_the_stack_with_no_layer": 0.555}, "r2SCAN": {"vacuum_step_hafnia_less_silica_eV": -1.468, "slab_gap_eV": 2.572, "highest_filled_state_shares": {"O": 0.95, "Si": 0.0, "Hf": 0.05, "Al": 0.0, "V": 0.0}, "lowest_empty_state_shares": {"O": 0.28, "Si": 0.0, "Hf": 0.03, "Al": 0.0, "V": 0.68}, "threshold_shift_V": -0.14, "largest_force_left_eV_per_angstrom": 0.117, "dopants": {"Al": {"effective_coordination_number": 4.0, "oxygen_bond_angstrom": 1.783, "share_of_its_oxygens_on_Si": 0.58, "share_of_its_oxygens_on_Hf": 0.37}, "V": {"effective_coordination_number": 3.77, "oxygen_bond_angstrom": 1.717, "share_of_its_oxygens_on_Si": 0.0, "share_of_its_oxygens_on_Hf": 0.62}}, "Si_O_Si_bridges": 42, "oxygens_on_one_Si": 12, "O_O_bonds": 0}, "structure_from_the_learned_potentials": {"cell_angstrom": [10.5, 10.5, 29.0], "elements": "O O O Si O Si O Si O O O Si Si O Si O Si O O Si O O O Si Si O O O Si Si O Si O Si O Si O Si O Si O O Si O Si O O O O Si O O O O O O O O O O Si O Si O Si O O O O O Si O Hf Hf O Hf O O O O O O Hf O Hf Hf O Hf O Hf O O O O O Hf Hf Hf O O Hf O Hf O O O O Hf Hf O O O Hf O O O Hf O O Hf O O O Hf O O O O O O Hf O Hf O O O Hf O O Hf O O Hf O O O Al V Al Al Al O Al Al O O O O O O O O O O V O", "tags": "1110100110100011111010010000001110010101011001001011010100111100100011102221121221221211112211121112121211212121221211222122212121112122121212211111111111111111111111", "positions_angstrom": [[2.71, 5.647, 9.97], [7.102, 3.062, 11.6], [4.582, 0.337, 9.924], [3.048, 6.274, 8.54], [6.067, 6.31, 10.147], [3.704, 4.766, 6.075], [3.866, 1.414, 7.585], [4.372, 0.42, 11.542], [9.805, 0.372, 14.475], [5.513, 8.206, 5.46], [7.521, 6.107, 12.316], [8.765, 9.824, 6.393], [5.03, 0.634, 8.402], [2.208, 0.648, 5.636], [4.242, 8.394, 13.077], [8.368, 8.819, 11.868], [5.743, 7.492, 9.065], [9.946, 7.295, 13.478], [8.414, 1.52, 9.898], [8.962, 6.721, 6.584], [5.086, 7.068, 12.975], [8.94, 5.704, 7.864], [10.147, 10.12, 5.548], [0.394, 7.06, 14.735], [7.987, 1.631, 8.379], [7.657, 6.452, 5.613], [0.04, 3.918, 9.021], [5.44, 9.821, 7.511], [5.764, 9.775, 5.904], [8.961, 4.293, 8.66], [4.994, 9.601, 12.264], [8.327, 8.605, 10.232], [0.572, 1.229, 9.474], [3.611, 1.467, 5.985], [2.461, 5.691, 5.472], [7.571, 5.948, 10.672], [8.666, 0.412, 7.583], [8.427, 2.157, 11.383], [1.766, 6.825, 7.719], [0.493, 10.122, 9.168], [6.324, 6.992, 7.658], [8.085, 4.575, 9.983], [3.017, 4.392, 10.955], [6.371, 1.542, 8.452], [6.106, 6.777, 6.052], [9.514, 9.479, 9.552], [8.414, 3.063, 7.73], [5.112, 5.533, 5.649], [2.724, 8.329, 12.418], [1.471, 6.856, 6.11], [6.775, 8.719, 9.611], [1.456, 9.301, 10.201], [4.819, 0.511, 5.308], [2.784, 4.926, 12.421], [8.879, 8.308, 6.989], [4.552, 3.807, 10.807], [3.632, 4.993, 7.695], [3.628, 3.132, 5.662], [5.762, 3.634, 15.747], [9.935, 2.83, 11.365], [1.859, 9.529, 11.738], [8.657, 7.027, 10.14], [1.202, 9.896, 6.055], [1.726, 8.403, 5.575], [5.538, 3.22, 11.978], [1.096, 9.805, 7.659], [4.09, 7.516, 8.738], [7.354, 10.024, 5.576], [4.347, 9.25, 17.947], [1.997, 3.166, 10.579], [0.512, 2.764, 10.115], [10.402, 6.494, 5.842], [4.037, 9.366, 23.258], [9.294, 9.361, 23.27], [5.184, 0.613, 23.692], [7.789, 9.032, 19.285], [6.806, 4.184, 20.027], [0.257, 2.361, 21.873], [7.309, 6.522, 14.767], [5.509, 5.865, 21.873], [5.18, 4.116, 23.687], [3.065, 5.958, 17.486], [4.033, 5.862, 23.257], [8.04, 2.361, 21.687], [8.35, 10.388, 15.801], [1.375, 0.613, 22.155], [7.13, 9.974, 17.529], [3.182, 9.401, 16.233], [8.31, 7.52, 17.808], [2.278, 5.913, 19.468], [0.26, 9.363, 21.875], [8.035, 5.865, 21.686], [6.874, 0.524, 19.908], [9.391, 1.844, 18.85], [4.032, 4.475, 19.687], [1.369, 7.612, 22.151], [10.415, 7.88, 17.799], [2.969, 2.726, 19.459], [1.576, 7.774, 20.077], [2.743, 0.618, 23.63], [2.808, 2.114, 16.117], [10.437, 7.607, 23.685], [5.532, 5.868, 19.577], [5.179, 7.613, 23.688], [6.506, 2.36, 17.964], [9.834, 6.907, 16.007], [7.998, 0.613, 23.648], [5.416, 0.519, 18.038], [4.034, 2.362, 23.26], [9.738, 9.228, 19.277], [2.782, 5.86, 21.668], [4.083, 0.966, 19.421], [1.371, 4.111, 22.152], [2.788, 9.374, 21.67], [5.693, 5.717, 17.56], [5.515, 9.366, 21.878], [7.712, 2.389, 19.634], [1.744, 9.216, 17.868], [2.74, 4.114, 23.626], [9.291, 2.359, 23.269], [0.254, 5.86, 21.869], [3.987, 7.231, 19.639], [7.994, 7.614, 23.643], [6.625, 4.114, 22.169], [10.436, 4.11, 23.687], [1.693, 1.905, 17.819], [2.787, 2.361, 21.669], [3.747, 3.399, 17.408], [2.74, 7.615, 23.62], [1.562, 0.413, 20.026], [2.986, 9.152, 19.583], [4.976, 1.717, 12.272], [9.289, 5.859, 23.269], [8.042, 9.123, 14.277], [7.993, 4.112, 23.643], [8.043, 9.371, 21.687], [0.31, 0.522, 18.483], [10.441, 0.61, 23.69], [1.527, 4.036, 20.007], [6.629, 0.614, 22.172], [9.939, 9.994, 16.893], [5.514, 2.363, 21.879], [6.624, 7.614, 22.17], [2.473, 3.316, 14.734], [4.128, 5.523, 15.136], [6.66, 7.571, 20.031], [6.108, 5.808, 13.555], [4.272, 5.063, 16.762], [8.216, 7.518, 13.359], [0.801, 10.038, 14.473], [9.088, 10.081, 12.956], [8.317, 0.987, 12.424], [8.14, 6.354, 16.367], [2.694, 4.916, 14.101], [0.619, 6.211, 18.367], [2.052, 0.364, 15.338], [4.077, 8.744, 14.672], [1.421, 5.887, 14.705], [7.785, 1.808, 15.677], [8.117, 4.587, 16.72], [1.208, 8.46, 15.203], [5.533, 4.222, 13.227], [2.767, 0.374, 11.835], [0.538, 9.804, 12.69], [7.125, 3.192, 16.464], [4.335, 0.734, 16.345]]}, "structure_after_r2SCAN": {"cell_angstrom": [10.5, 10.5, 29.0], "elements": "O O O Si O Si O Si O O O Si Si O Si O Si O O Si O O O Si Si O O O Si Si O Si O Si O Si O Si O Si O O Si O Si O O O O Si O O O O O O O O O O Si O Si O Si O O O O O Si O Hf Hf O Hf O O O O O O Hf O Hf Hf O Hf O Hf O O O O O Hf Hf Hf O O Hf O Hf O O O O Hf Hf O O O Hf O O O Hf O O Hf O O O Hf O O O O O O Hf O Hf O O O Hf O O Hf O O Hf O O O Al V Al Al Al O Al Al O O O O O O O O O O V O", "tags": "1110100110100011111010010000001110010101011001001011010100111100100011102221121221221211112211121112121211212121221211222122212121112122121212211111111111111111111111", "positions_angstrom": [[2.749, 5.631, 9.985], [7.111, 3.022, 11.598], [4.575, 0.286, 9.917], [3.048, 6.274, 8.54], [6.042, 6.291, 10.116], [3.704, 4.766, 6.075], [3.866, 1.414, 7.585], [4.354, 0.335, 11.537], [9.652, 0.062, 14.551], [5.513, 8.206, 5.46], [7.448, 6.056, 12.277], [8.765, 9.824, 6.393], [5.03, 0.634, 8.402], [2.208, 0.648, 5.636], [4.172, 8.288, 13.066], [8.311, 8.779, 11.853], [5.731, 7.491, 9.055], [9.805, 7.225, 13.516], [8.414, 1.501, 9.898], [8.962, 6.721, 6.584], [4.99, 6.942, 12.958], [8.94, 5.704, 7.864], [10.147, 10.12, 5.548], [0.247, 6.82, 14.738], [7.987, 1.631, 8.379], [7.657, 6.452, 5.613], [0.04, 3.918, 9.021], [5.44, 9.821, 7.511], [5.764, 9.775, 5.904], [8.961, 4.293, 8.66], [4.944, 9.498, 12.268], [8.308, 8.589, 10.216], [0.556, 1.215, 9.46], [3.611, 1.467, 5.985], [2.461, 5.691, 5.472], [7.539, 5.929, 10.634], [8.666, 0.412, 7.583], [8.451, 2.14, 11.379], [1.766, 6.825, 7.719], [0.48, 10.108, 9.162], [6.324, 6.992, 7.658], [8.07, 4.554, 9.976], [3.034, 4.342, 10.941], [6.371, 1.542, 8.452], [6.106, 6.777, 6.052], [9.5, 9.462, 9.547], [8.414, 3.063, 7.73], [5.112, 5.533, 5.649], [2.666, 8.256, 12.388], [1.471, 6.856, 6.11], [6.758, 8.71, 9.603], [1.438, 9.286, 10.195], [4.819, 0.511, 5.308], [2.764, 4.766, 12.44], [8.879, 8.308, 6.989], [4.574, 3.764, 10.825], [3.632, 4.993, 7.695], [3.628, 3.132, 5.662], [5.391, 3.217, 15.774], [9.953, 2.821, 11.346], [1.817, 9.485, 11.741], [8.632, 7.009, 10.129], [1.202, 9.896, 6.055], [1.726, 8.403, 5.575], [5.545, 3.133, 11.984], [1.096, 9.805, 7.659], [4.09, 7.516, 8.738], [7.354, 10.024, 5.576], [4.124, 8.907, 17.987], [2.024, 3.128, 10.512], [0.523, 2.749, 10.09], [10.402, 6.494, 5.842], [3.757, 8.975, 23.279], [9.014, 8.97, 23.291], [4.904, 0.222, 23.713], [7.532, 8.644, 19.276], [6.526, 3.79, 20.051], [-0.023, 1.97, 21.895], [7.206, 6.365, 14.735], [5.229, 5.474, 21.894], [4.9, 3.724, 23.708], [2.749, 5.514, 17.518], [3.753, 5.471, 23.279], [7.76, 1.97, 21.708], [8.126, 10.101, 15.834], [1.095, 0.222, 22.177], [6.907, 9.633, 17.529], [2.993, 9.088, 16.242], [8.089, 7.167, 17.797], [1.982, 5.506, 19.492], [-0.02, 8.971, 21.896], [7.755, 5.473, 21.708], [6.622, 0.152, 19.915], [9.159, 1.483, 18.885], [3.749, 4.096, 19.767], [1.089, 7.22, 22.173], [10.21, 7.52, 17.892], [2.705, 2.337, 19.487], [1.29, 7.394, 20.086], [2.463, 0.226, 23.652], [2.611, 1.805, 16.154], [10.157, 7.216, 23.706], [5.248, 5.47, 19.616], [4.899, 7.222, 23.71], [6.317, 2.011, 17.946], [9.703, 6.637, 16.019], [7.718, 0.222, 23.67], [5.185, 0.173, 18.092], [3.754, 1.971, 23.281], [9.475, 8.868, 19.312], [2.502, 5.468, 21.69], [3.863, 0.627, 19.474], [1.091, 3.72, 22.174], [2.508, 8.982, 21.691], [5.377, 5.33, 17.598], [5.235, 8.974, 21.9], [7.47, 2.016, 19.652], [1.519, 8.824, 17.881], [2.46, 3.723, 23.647], [9.011, 1.967, 23.291], [-0.026, 5.469, 21.891], [3.7, 6.842, 19.64], [7.714, 7.222, 23.664], [6.345, 3.722, 22.19], [10.156, 3.718, 23.709], [1.455, 1.541, 17.834], [2.507, 1.969, 21.69], [3.52, 3.015, 17.516], [2.46, 7.224, 23.642], [1.312, 0.035, 20.042], [2.73, 8.748, 19.602], [4.998, 1.623, 12.248], [9.009, 5.468, 23.29], [7.765, 8.991, 14.231], [7.713, 3.721, 23.664], [7.763, 8.979, 21.709], [0.074, 0.172, 18.489], [10.161, 0.219, 23.711], [1.243, 3.637, 20.033], [6.349, 0.223, 22.194], [9.715, 9.647, 16.921], [5.234, 1.972, 21.9], [6.344, 7.223, 22.191], [2.398, 3.11, 14.827], [3.92, 5.312, 15.19], [6.391, 7.186, 20.039], [6.048, 5.704, 13.498], [3.998, 4.681, 16.768], [8.088, 7.435, 13.343], [0.656, 9.746, 14.472], [8.959, 10.012, 12.972], [8.367, 0.989, 12.443], [7.995, 6.074, 16.317], [2.562, 4.685, 14.109], [0.303, 5.794, 18.424], [1.866, 0.072, 15.377], [3.975, 8.596, 14.666], [1.191, 5.584, 14.614], [7.554, 1.519, 15.646], [7.795, 4.307, 16.614], [1.126, 8.175, 15.19], [5.541, 4.088, 13.274], [2.752, 0.313, 11.851], [0.488, 9.714, 12.685], [6.831, 2.876, 16.422], [4.116, 0.418, 16.41]]}, "run_times": ["melt and quench of 2 cells with the learned potential PET-MAD, 64 runs (166 atoms): 2,394 to 5,449 s each on 4 vCPUs (AMD EPYC, Intel Xeon).", "r²SCAN relaxation, 128 runs (166 atoms): 111 to 646 s each on 16 vCPUs (AMD EPYC, Intel Xeon).", "HSE06 single point, 4 runs (166 atoms): 408 to 1,117 s each on 16 vCPUs (AMD EPYC, Intel Xeon)."]}